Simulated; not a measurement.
{"formula": "K2NpTa3O12", "space_group": "R-3m", "property": "orbital make-up of the electronic states", "method": {"name": "r²SCAN, with Löwdin's projections of the states", "program": "our DFT code", "known_error": "In our tests on 61 crystals, our DFT code and VASP agreed within 0.05 eV on a centre and 1 point on a share nine times in ten, but another choice of orbitals often changes a share by 10 to 60% of itself, and typically moves a centre by 0.1 eV, or by 0.3 for an early metal's d and 0.7 for a metal's p."}, "notes": ["Our DFT code projects the states on free atoms' orbitals, made orthogonal by Löwdin's method, and our own script averages over energy, so counts and shares are approximate.", "A shell's centre is the mean energy of the middle 80% of its filled states, over all its element's atoms, and its marks are the means around their 10% and 90% points. Its count includes its share of the bonds, so a formally empty shell has one too.", "What a shell has below the lowest energy that is counted, as in the 2s bands of N, O and F, is left out, so its count can be short.", "Energies are from the valence-band top, and states are counted down to −12 eV, or −17 for K 3p. A shell may have gaps between its marks, so its centre is a mean and needn't be a level. Weight in a distant band can pull a mark far out, and the centre too.", "In reality the 5f states of Np are much changed by spin–orbit coupling and by correlation, which are left out, so their figures are only a rough guide.", "The shares of the highest filled and the lowest empty state are means over any states that are degenerate with them. Those within 0.3 eV can differ, since a flatter band nearby can outweigh that state.", "The rest of the states lies in shells that aren't named, such as most elements' outer s, or in no orbital, as between the atoms. Most metals' empty p shells aren't projected on, so their neighbours' counts and shares take in part of that weight.", "The d shell of Np is wide enough to take in part of the neighbours' states, so its weight in the filled states can be too high.", "These states are calculated without spin–orbit coupling, which would split Ta 5d.", "The remaining notes are on the crystal's structure and ground state.", "Where empty 5f levels set the gap, that in r²SCAN can be far narrower than a hybrid functional's, and we haven't tested it against measurement.", "With spin–orbit coupling a gap in r²SCAN is usually too narrow, so it needn't be nearer the real one than the gap without."], "structure": {"cell": {"a": 7.374, "c": 18.789}, "sites": [["K", "6c", 0, 0, 0.4035], ["Np", "3a", 0, 0, 0], ["Ta", "9d", 0.5, 0, 0.5], ["O", "18h", 0.1265, 0.8735, 0.1852], ["O", "18h", 0.1273, 0.8727, 0.9375]], "relaxed_in": "r²SCAN", "starting_structure": "a calculated one from the Alexandria database"}, "values": {"filled_shells": {"K 3p": {"electrons_per_atom": 6.0, "centre_eV": -12.39, "lower_mark_eV": -12.5, "upper_mark_eV": -12.3}, "Np 6d": {"electrons_per_atom": 1.7, "centre_eV": -3.72, "lower_mark_eV": -4.9, "upper_mark_eV": -1.7}, "Np 5f": {"electrons_per_atom": 3.5, "centre_eV": -2.44, "lower_mark_eV": -3.8, "upper_mark_eV": -0.8}, "Ta 5d": {"electrons_per_atom": 2.3, "centre_eV": -3.54, "lower_mark_eV": -5.0, "upper_mark_eV": -1.6}, "O 2p": {"electrons_per_atom": 4.8, "centre_eV": -2.27, "lower_mark_eV": -4.5, "upper_mark_eV": -0.5}}, "shares_within_0.3_eV_of_the_valence_band_top_percent": {"O 2p": 94, "Np 5f": 2, "Ta 5d": 1, "the rest": 3}, "shares_within_0.3_eV_of_the_conduction_band_bottom_percent": {"Np 5f": 100}, "shares_of_the_highest_filled_state_percent": {"O 2p": 88, "Np 5f": 7, "the rest": 5}, "shares_of_the_lowest_empty_state_percent": {"Np 5f": 100}}, "ground_state": {"method": "r²SCAN", "program": "our DFT code", "energy_above_hull_meV_per_atom": 76, "magnetic_order": "none"}, "notes_on_the_results": {"notes": ["The highest energy at which K 3p holds most of the states is −12.31 eV, and the next band begins 7.00 eV above that."]}, "run_times": {"this_property": ["Our DFT code, r²SCAN single point with density of states (18 atoms, 5×5×5 k-mesh, 9×9×9 k-mesh for the density of states): 27 s on 16 vCPUs (Intel Xeon)."]}}